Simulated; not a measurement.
{"formula": "Li2CeFeH8", "space_group": "P2/m", "property": "plasma frequency and Fermi velocity", "method": {"name": "r²SCAN", "program": "The DFT code and BoltzTraP2 26.3.1", "known_error": "In our tests on 28 metals, its plasma frequencies missed the measured ones by 13% in the median and were mostly too high, most of all in the magnets Fe and FeSn, at 1.7 and 2.6 times the measured."}, "notes": ["BoltzTraP2 interpolated the bands from 1410 irreducible k-points. The sums over the Fermi surface are at 300 K, without spin–orbit coupling. The plasma frequency is Drude's, unscreened. All electrons are taken to have one mean free path λ, which isn't calculated. Correlations that make electrons heavier are left out.", "These are the figures of the magnetic order that is given, and can change much with that order.", "Where Ce's 4f states lie at the Fermi level, their correlation can make the real velocity and plasma frequency far lower.", "The remaining notes are on the crystal's structure and ground state.", "r²SCAN leaves the 4f electron of trivalent Ce at the Fermi level, which can make an insulator a metal. A partly filled 4f shell has several states in r²SCAN, and a calculation can end in one that is up to 0.1 eV per atom above the lowest.", "r²SCAN can give a metal moments that are too large, or that the real one lacks, and can choose the wrong order."], "caution": "Some of these results are doubtful; see the notes after them.", "structure": {"cell": {"a": 4.583, "b": 4.405, "c": 5.301, "beta": 104.3}, "sites": [["Li", "2m", 0.4478, 0, 0.7312], ["Ce", "1b", 0, 0.5, 0], ["Fe", "1h", 0.5, 0.5, 0.5], ["H", "2m", 0.2094, 0, 0.9547], ["H", "2n", 0.4523, 0.5, 0.7865], ["H", "4o", 0.2559, 0.2483, 0.4042]], "relaxed_in": "r²SCAN", "starting_structure": "a calculated one from the Alexandria database"}, "values": {"plasma_frequency_eV": 0.49, "rms_fermi_velocity_1e5_m_per_s": 0.75, "resistivity_times_mean_free_path_1e-16_ohm_m2": 221, "lowest_plasma_frequency_eV": 0.24, "highest_plasma_frequency_eV": 0.62, "resistivity_times_mean_free_path_along_best_axis_1e-16_ohm_m2": 142, "resistivity_times_mean_free_path_along_worst_axis_1e-16_ohm_m2": 803, "spin_polarisation_of_current_percent": 100}, "ground_state": {"method": "r²SCAN", "program": "dft", "energy_above_hull_meV_per_atom": 56, "magnetic_order": "ferrimagnetic", "kind_of_order_is_decided_in_this_method": false}, "notes_on_the_results": {"notes": ["The plasma frequency is 0.62 eV at 16° from a, 0.51 at 16° from the normal to the ab plane and 0.24 along b, with a root mean square of 0.49.", "The resistivity times λ is 142 × 10⁻¹⁶ Ω m² at 7° from c, 188 at 7° from the normal to the bc plane and 803 along b, with a harmonic mean of 221.", "The mean plasma frequency is 0.49 eV for the spin of the positive moments and 0.00 eV for the spin of the negative moments, which add in squares. In these sums the two spins have 0.14 and 0.00 states per eV and atom. With one relaxation time, the current's spin polarisation is 100%, in favour of the spin of the positive moments.", "In this method it has few carriers, whose number rests on a slight overlap of the bands, so these figures are only rough.", "The remaining notes are on the crystal's structure and ground state.", "The ground state's bands, in r²SCAN, touch or overlap only slightly, and that functional can close a real gap."]}, "run_times": {"this_property": ["r²SCAN single point with band energies, 5 runs (12 atoms, 880 k-points, spin-polarised): from 91 s (bands at 320 k-points) to 3.4 min (bands at 550 k-points) on 16 vCPUs (Intel Xeon), summing to 12 min.", "BoltzTraP2, band interpolation and Boltzmann transport, 3 runs (12 atoms, 2 bands): from 5 s (200 irreducible k-points) to 7 s (550 irreducible k-points) on 4 vCPUs (AMD EPYC), summing to 18 s.", "Together these used 3.2 vCPU-hours."]}}